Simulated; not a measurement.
{"formula": "CeCo3B2", "space_group": "P6/mmm", "property": "Bader charges", "method": {"name": "r²SCAN, with Bader's analysis of the density", "program": "our DFT code", "known_error": "In our tests on over 100 crystals, our DFT code's and VASP's mean charges of an element differed by 0.01 e in the median, and by about 0.3 e at most, in perchlorates, where our DFT code's match a calculation with all the electrons."}, "notes": ["A Bader charge is not an oxidation state: in a salt it's usually smaller, and in an alloy it also counts how the atoms share the space.", "Our own script averages the atoms' charges, and gives any maximum of the density on a bond between two like atoms of a non-metal or metalloid to those atoms.", "Electrons between the atoms, as in an electride, count as an atom's unless the density has a maximum there.", "The remaining notes are on the crystal's structure and ground state.", "r²SCAN leaves the 4f electron of trivalent Ce at the Fermi level, which can make an insulator a metal. A partly filled 4f shell has several states in r²SCAN, and a calculation can end in one that is up to 0.1 eV per atom above the lowest.", "r²SCAN can give a metal moments that are too large, or that the real one lacks, and can choose the wrong order."], "caution": "The crystal's structure or ground state is in some doubt; see the notes after the results.", "values": {"mean_charges_e": {"Ce": 1.27, "Co": -0.1, "B": -0.49}, "mean_basin_volumes_Å3": {"Ce": 16.7, "Co": 10.8, "B": 8.4}}, "structure": {"cell": {"a": 5.124, "c": 2.897}, "sites": [["Ce", "1a", 0, 0, 0], ["Co", "3g", 0.5, 0, 0.5], ["B", "2c", "1/3", "2/3", 0]], "relaxed_in": "r²SCAN", "starting_structure": "a measured one from the Crystallography Open Database"}, "ground_state": {"method": "r²SCAN", "program": "our DFT code", "energy_above_hull_meV_per_atom": 0, "magnetic_order": "ferrimagnetic"}, "notes_on_the_results": {"notes": ["The remaining notes are on the crystal's structure and ground state.", "In its magnetic order, a distortion strains the crystal by up to 0.3%, which is averaged out in the structure that is given."]}, "run_times": {"this_property": ["Our DFT code, r²SCAN single point with Bader charges (6 atoms, 1,700 k-points, spin-polarised): 55 s on 16 vCPUs (AMD EPYC)."]}}